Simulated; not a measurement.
{"formula": "LiIO2F2", "space_group": "Cmcm", "property": "Bader charges", "method": {"name": "r²SCAN, with Bader's analysis of the density", "program": "our DFT code", "known_error": "In our tests on over 100 crystals, our DFT code's and VASP's mean charges of an element differed by 0.01 e in the median, and by about 0.3 e at most, in perchlorates, where our DFT code's match a calculation with all the electrons."}, "notes": ["A Bader charge is not an oxidation state: in a salt it's usually smaller, and in an alloy it also counts how the atoms share the space.", "Our own script averages the atoms' charges, and gives any maximum of the density on a bond between two like atoms of a non-metal or metalloid to those atoms.", "The values leave out spin–orbit coupling.", "The remaining notes are on the crystal's structure and ground state.", "The gap of a halide in r²SCAN is typically 25 to 35% too narrow, by our tests."], "values": {"mean_charges_e": {"Li": 0.93, "I": 2.85, "O": -1.15, "F": -0.74}, "mean_basin_volumes_Å3": {"Li": 3.4, "I": 14.8, "O": 15.7, "F": 15.0}}, "structure": {"cell": {"a": 6.733, "b": 6.62, "c": 7.134}, "sites": [["Li", "4a", 0, 0, 0], ["I", "4c", 0, 0.4594, 0.25], ["O", "8f", 0, 0.2915, 0.054], ["F", "8g", 0.1978, 0.9537, 0.25]], "relaxed_in": "r²SCAN", "starting_structure": "a calculated one, made by putting other elements into a structure from the Materials Project or the Crystallography Open Database and relaxing it with the learned potential PET-OMat"}, "ground_state": {"method": "r²SCAN", "program": "our DFT code", "energy_above_hull_meV_per_atom": 0, "magnetic_order": "none"}, "run_times": {"this_property": ["Our DFT code, r²SCAN single point with Bader charges (12 atoms, 256 k-points): 17 s on 4 vCPUs (Intel Xeon)."]}}